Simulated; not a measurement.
{"formula": "Ca4Al6WO16", "space_group": "I-4", "property": "Bader charges", "method": {"name": "r²SCAN, with Bader's analysis of the density", "program": "our DFT code", "known_error": "In our tests on over 100 crystals, our DFT code's and VASP's mean charges of an element differed by 0.01 e in the median, and by about 0.3 e at most, in perchlorates, where our DFT code's match a calculation with all the electrons."}, "notes": ["Sites are numbered by element in the order of the structure's list, and are given only where an element's atoms differ by 0.05 e or more.", "A Bader charge is not an oxidation state: in a salt it's usually smaller, and in an alloy it also counts how the atoms share the space.", "Our own script averages the atoms' charges, and gives any maximum of the density on a bond between two like atoms of a non-metal or metalloid to those atoms.", "The values leave out spin–orbit coupling.", "The remaining notes are on the crystal's structure and ground state.", "In a wide-gap oxide of Ti, V, Nb, Ta, Mo or W, the gap in r²SCAN is typically 0 to 15% below the measured edge of absorption, by our tests."], "structure": {"cell": {"a": 9.249, "c": 9.456}, "sites": [["Ca", "8g", 0.2137, 0.2494, 0.0164], ["Al", "2a", 0, 0, 0], ["Al", "2b", 0, 0, 0.5], ["Al", "8g", 0.0158, 0.2476, 0.7437], ["W", "2c", 0, 0.5, 0.25], ["O", "8g", 0.0153, 0.8434, 0.9024], ["O", "8g", 0.0209, 0.3448, 0.1412], ["O", "8g", 0.0688, 0.1496, 0.5942], ["O", "8g", 0.1484, 0.667, 0.7081]], "relaxed_in": "r²SCAN", "starting_structure": "a calculated one from the Alexandria database"}, "values": {"mean_charges_e": {"Ca": 1.64, "Al": 2.57, "W": 2.92, "O": -1.56}, "charges_of_unlike_sites_e": {"O1": -1.68, "O2": -1.16, "O3": -1.69, "O4": -1.69}, "mean_basin_volumes_Å3": {"Ca": 13.3, "Al": 3.5, "W": 12.5, "O": 19.8}}, "ground_state": {"method": "r²SCAN", "program": "our DFT code", "energy_above_hull_meV_per_atom": 35, "magnetic_order": "none"}, "run_times": {"this_property": ["Our DFT code, r²SCAN single point with Bader charges (27 atoms, 96 k-points): 13 s on 16 vCPUs (AMD EPYC)."]}}